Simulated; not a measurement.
{"subject": "Diffusion of one Cu adatom on Mo(110) with Zr in a quarter of its top layer", "series": ["Adatoms on Mo(110) with Zr in a quarter of its top layer, in which the adatom changes", "Cu adatoms on Mo(110), with a solute in a quarter of its top layer, in which the solute changes"], "substrate": "The cell has Mo₆₀Zr₄ and one adatom, in 10.89 × 10.89 Å at 109°, and is 22.2 Å high. It was cut from the bcc crystal (a = 3.143 Å in r²SCAN+rVV10), with close-packed rows along x, and its lowest 32 atoms are held. The added element's arrangement is a chosen model, p(2×2), and wasn't compared with others, such as mixed, clustered or misfitted ones. The clean slab was relaxed in each semilocal method, also from one random shake, which found nothing lower by over 0.02 eV. No other reconstruction was tried, whatever the real face does.", "method": {"r²SCAN+rVV10": "Plane-wave PAW in the DFT code, with a cutoff of 450 eV (the middle of a smooth one), 3 × 3 k-points centred on Γ, Gaussian smearing of 0.15 eV extrapolated to zero, and a dipole correction. Sites and saddles were run without spin, unless a test of each found a lower magnetic state. Each site and saddle is converged to 0.03 eV/Å on DFT's own forces, and each saddle's DFT curvature along its path is negative or nearly zero, unless a doubt says otherwise. Forces had an SCF tolerance of 1e-6 eV an atom, which is looser than the default. Each energy had the default, and the program's search for lower electronic states.", "PBEsol": "Converged in the same way at its own lattice constant (-0.4%), with a cutoff of 420 eV. Its points began at r²SCAN+rVV10's, and it had no search of its own for other sites or paths.", "RPBE": "Converged in the same way at its own lattice constant (+1.0%), with a cutoff of 420 eV. Its points began at r²SCAN+rVV10's, and it had no search of its own for other sites or paths.", "search": "The learned potential PET-MAD-S v1.6.0 and then PET-OMat-S v1.0.0, corrected to this case's 16 r²SCAN+rVV10 points, proposed the structures. From 14 unlike places it found 1 site and traced 3 paths between sites, and 2 exchanges with one surface atom, of which DFT followed the lowest if it came within about 0.6 eV of the hops. Every energy here is DFT's, but which sites a saddle joins, and the stability of each point in other directions, rest on that corrected potential. An exchange that DFT didn't follow can still end far below the adatom's lowest site.", "left_out": "The energies have no zero-point or thermal part, and no spin–orbit coupling. The cell is neutral, and the surface has no defects but those named."}, "known_errors": ["No measurement on a strained, capped, alloyed or partly covered metal was compared. Against 87 measured barriers on flat faces, mostly of metals, r²SCAN+rVV10's median error is 26% (0.08 eV), more often too high than too low, which misses our mark of 20%. Between cases that share an adatom or a substrate and differ by over 0.1 eV, it has the right order in 169 of 186 pairs, with a mean error of 47% of the mean difference. The measurements have errors too, and those of different laboratories sometimes differ severalfold. On the 67 that all three have, the median errors are 25% in r²SCAN+rVV10, 26% in PBEsol and 19% in RPBE.", "Against 26 measured adsorption energies of metal atoms, nearly all on metals, r²SCAN+rVV10's median error is 26% (0.53 eV; always guessing the measured median gives 15%), and it binds too strongly in 21. That misses our mark of 10%.", "A harder search from other starts, begun on another potential, was made for 24 random cases of this sort. It changed none of 31 barriers by over 0.03 eV, and 2 more had a value in only one of the searches. Rearranged structures are only met by chance, and it met one over 0.1 eV below the usual search's lowest in 1 of those cases. In one its lowest site was 1.6 eV (20%) higher.", "In 15 random cases on flat metals, two more layers with a finer k-mesh and more vacuum changed barriers by a mean of 0.01 eV (2% of their mean size) and at most 0.03 eV, and adsorption energies by a mean of 0.04 eV (1% or less of their mean size) and at most 0.14 eV. In 1 case the larger cell gave no barrier. In one more the two cells' lowest sites were unlike structures, 2.8 eV apart.", "In 11 random cases on flat metals, a wider cell changed barriers by a mean of 0.01 eV (3% of their mean size) and at most 0.07 eV, and adsorption energies by a mean of 0.04 eV (1% of their mean size) and at most 0.11 eV. In one more the two cells' lowest sites were unlike structures, 1.1 eV apart."], "meanings": "An adsorption energy is from the clean slab and the free atom, and is negative where the atom binds. A barrier for hopping is the highest saddle on the lowest route that was found from the adatom's lowest site to a copy of it, less that site's energy. A structure counts as rearranged, and not as a site, if an atom of the slab has left its place, or if the adatom lies over 2 Å below where it would touch the slab from above (by covalent radii).", "energies_eV": {"barrier for hopping, in the easiest direction": {"r²SCAN+rVV10": 0.682, "PBEsol": 0.684, "RPBE": 0.55}, "adsorption energy": {"r²SCAN+rVV10": -3.908, "PBEsol": -3.891, "RPBE": -3.095}}, "agreement_between_methods": ["The barrier for hopping spans 0.134 eV among these 3 methods, or 21% of their mean size.", "The adsorption energy spans 0.813 eV among these 3 methods, or 22% of their mean size.", "They agree on the sign of each energy that more than one of them gives."], "rates_per_second": {"about": "At 25, 100, 250 and 400 °C, for crossing one copy of that saddle from the site that its barrier counts from, by transition-state theory with no tunnelling or recrossing. Every method takes r²SCAN+rVV10's prefactors, which treat the adatom alone, on a held slab, as a quantum harmonic oscillator. The prefactors haven't been checked against measurements, and an error of 0.1 eV in a barrier changes a rate 49-fold at 25 °C and 5.6-fold at 400 °C.", "hopping, in the easiest direction": {"prefactor": "3.1e12, 3.0e12, 3.0e12, 3.0e12 (from vibrations of 2.4, 2.6 and 5.3 THz at the site, and 1.9 and 5.7 THz across the saddle)", "r²SCAN+rVV10": "9.1e0, 1.9e3, 8.2e5, 2.4e7", "PBEsol": "8.4e0, 1.8e3, 7.8e5, 2.3e7", "RPBE": "1.5e3, 1.1e5, 1.5e7, 2.3e8", "fastest_over_slowest": "1.8e2, 65, 20, 10"}}, "routes_in_r²SCAN+rVV10": {"barrier for hopping, in the easiest direction": "Routes of this height span the whole plane. On the corrected potential one of them has 2 moves, of 3.3 and 3.3 Å, and advances by (-3.6, -5.1) Å."}, "sites_and_saddles_in_r²SCAN+rVV10": {"lowest site": {"place": "0.2 Å from a threefold site", "nearest_neighbours_A": "2 Mo at 2.57, 1 Mo at 2.58, 1 Zr at 3.17", "height_over_the_clean_slab's_outermost_atom_A": 1.57, "most_displaced_atom_of_the_slab": "Mo, by 0.05 Å", "adatom's_Bader_charge_e": -0.39, "adatom's_Hirshfeld_moment_muB": 0.0, "change_in_the_work_function_eV": -0.09, "atoms_around_the_adatom_A": "Cu 0.00 0.00 0.00; Mo 0.45 1.65 -1.92; Mo -1.40 -0.98 -1.92; Mo 1.40 -0.99 -1.93; Zr -2.25 1.59 -1.56; Zr 3.16 1.60 -1.56; Zr -0.46 -3.52 -1.56; Mo -0.49 0.34 -4.03"}, "saddle of the hop": {"energy_over_the_lowest_site_eV": 0.682, "place": "0.6 Å from the site atop an atom", "nearest_neighbours_A": "1 Mo at 2.38, 1 Zr at 2.82", "height_over_the_clean_slab's_outermost_atom_A": 1.89, "most_displaced_atom_of_the_slab": "Mo, by 0.04 Å", "adatom's_Bader_charge_e": -0.32, "adatom's_Hirshfeld_moment_muB": 0.0, "change_in_the_work_function_eV": -0.17, "adatom's_rough_share_of_the_motion_along_the_path": 0.98, "atoms_around_the_adatom_A": "Cu 0.00 0.00 0.00; Mo 0.65 0.01 -2.29; Zr -2.09 0.02 -1.90; Mo -0.28 2.58 -2.22; Mo -1.17 -2.53 -2.23; Mo 1.55 -2.54 -2.23; Zr 3.34 0.03 -1.88"}}, "clean_surface": {"work_function_eV": {"r²SCAN+rVV10": 4.43, "PBEsol": 4.38, "RPBE": 4.12}, "top_layer's_d_band_centre_from_the_Fermi_level_eV": {"r²SCAN+rVV10": {"Mo": -0.04, "Zr": 1.48}}}, "free_atom": {"moment_muB": {"r²SCAN+rVV10": 1.0, "PBEsol": 1.0, "RPBE": 1.0}}, "run_times": ["r²SCAN+rVV10 relaxation of a bulk metal in the DFT code (1 atoms): 9 s on 8 vCPUs (AMD EPYC).", "r²SCAN+rVV10 relaxation of a clean slab (64 atoms): 456 s on 16 vCPUs (AMD EPYC).", "search for sites and paths on the learned potential PET-MAD-S v1.6.0 (65 atoms): 360 s on 8 vCPUs (AMD EPYC).", "r²SCAN+rVV10 single points that steer the search in the DFT code, 4 runs (65 atoms): 171 to 343 s each on 16 vCPUs (AMD EPYC, AMD EPYC 9755, Intel Xeon).", "search for sites and paths on the learned potential PET-OMat-S v1.0.0, corrected to the DFT points so far, 3 runs (65 atoms): 131 to 322 s each on 8 vCPUs (AMD EPYC).", "r²SCAN+rVV10 points that settle a minimum, and its search for lower states, in the DFT code (65 atoms): 832 s on 16 vCPUs (Intel Xeon).", "r²SCAN+rVV10 points that settle a saddle, and its search for lower states, in the DFT code (65 atoms): 907 s on 16 vCPUs (Intel Xeon 6975P-C).", "r²SCAN+rVV10 single point of a clean slab, with the search for lower states, in the DFT code (64 atoms): 396 s on 16 vCPUs (AMD EPYC).", "r²SCAN+rVV10 states of a free atom in the DFT code (1 atoms): 31 s on 8 vCPUs (AMD EPYC).", "r²SCAN+rVV10 single points for the adatom's vibrations in the DFT code, 2 runs (65 atoms): 316 to 519 s each on 16 vCPUs (AMD EPYC, Intel Xeon).", "PBEsol relaxation of a bulk metal in the DFT code (1 atoms): 7 s on 8 vCPUs (AMD EPYC).", "PBEsol relaxation of a clean slab, 2 runs (64 atoms): 41 to 351 s each on 16 vCPUs (Intel Xeon).", "PBEsol single point of a clean slab, with the search for lower states, in the DFT code (64 atoms): 297 s on 16 vCPUs (Intel Xeon).", "PBEsol states of a free atom in the DFT code (1 atoms): 11 s on 8 vCPUs (AMD EPYC).", "PBEsol points that settle a minimum, and its search for lower states, in the DFT code (65 atoms): 204 s on 16 vCPUs (AMD EPYC).", "PBEsol points that settle a saddle, and its search for lower states, in the DFT code (65 atoms): 397 s on 16 vCPUs (Intel Xeon 6975P-C).", "RPBE relaxation of a bulk metal in the DFT code (1 atoms): 7 s on 8 vCPUs (AMD EPYC).", "RPBE relaxation of a clean slab, 2 runs (64 atoms): 23 to 224 s each on 16 vCPUs (AMD EPYC).", "RPBE single point of a clean slab, with the search for lower states, in the DFT code (64 atoms): 213 s on 16 vCPUs (AMD EPYC).", "RPBE states of a free atom in the DFT code (1 atoms): 11 s on 8 vCPUs (AMD EPYC).", "RPBE points that settle a minimum, and its search for lower states, in the DFT code (65 atoms): 392 s on 16 vCPUs (Intel Xeon).", "RPBE points that settle a saddle, and its search for lower states, in the DFT code (65 atoms): 655 s on 16 vCPUs (AMD EPYC)."]}